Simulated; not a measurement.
{"material": "amorphous SiO₂/largely crystalline HfO₂ with an oxide layer of 50% Ta and 50% Tl", "family": "dipole layers between amorphous silica and largely crystalline hafnia", "design": {"dopant": "Tl", "codopant": "Ta", "share": 50}, "added_cations_1e14_per_cm2": {"Ta": 3.63, "Tl": 3.63}, "method": "Learned potentials made this structure. NEP89 quenched the two films, and PET-MAD relaxed them, and then, with every mass set to 25 u, melted the middle of the stack at 5000 K, held it at 3200 K for 4.5 ps, cooled it to 1400 K in 9 ps and then to 100 K, and relaxed it. r²SCAN at 500 eV (PAW, Γ point, dipole correction) then relaxed it for up to 12 steps, towards 0.12 eV/Å. Atoms tagged 0 stayed where the potentials put them, and those tagged 2 moved as one body. The undoped stacks' and crystalline oxides' values were calculated beforehand in the DFT code, with the same PAW files. A threshold shift is the vacuum step of a blank, which is the same stack with a layer of HfO₂, less this stack's.", "check_against_measurements": "This method missed its check: for six elements, differences between mean shifts were 0.32 V off, where 0.25 was allowed and predicting no change gives 0.44. That supports a large change's direction, and not its size. The other quantities are unchecked. No measured shift was compared for Tl.", "limits": "There is no silicon channel, gate metal or fixed charge, and the layer was put at the interface by hand. The potentials have no explicit long-range electrostatics. PET-MAD's energies favour large dipoles more than r²SCAN's do, so it probably exaggerates differences between layers. The slab's free faces can set its gap. The melt's height is fixed by an assumed volume for each oxide, which the added thickness mostly repeats.", "note": "This is one small glass. Its step scatters from glass to glass by 0.6 to 1.2 V, depending on the layer, so only the mean of many is a prediction. A state's shares are as the DFT code divides it among the atoms, and another division would give other shares.", "zero_of_the_shifts": "The blank only adds HfO₂ to HfO₂, which should shift nothing, yet its vacuum step lies 0.26 ± 0.05 V from that of the stack with no layer, for an unknown cause. So the zero of these shifts is unsure by about that much, and those from the blank were mostly more negative than the measured ones.", "threshold_shift_of_all_cells_V": {"mean": -0.627, "standard_error": 0.073, "cells": 128, "mean_from_the_stack_with_no_layer": -0.362}, "r2SCAN": {"vacuum_step_hafnia_less_silica_eV": -0.091, "slab_gap_eV": 3.759, "highest_filled_state_shares": {"O": 0.94, "Si": 0.0, "Hf": 0.05, "Tl": 0.0, "Ta": 0.0}, "lowest_empty_state_shares": {"O": 0.4, "Si": 0.03, "Hf": 0.01, "Tl": 0.09, "Ta": 0.46}, "threshold_shift_V": -1.517, "largest_force_left_eV_per_angstrom": 0.094, "dopants": {"Ta": {"effective_coordination_number": 4.77, "oxygen_bond_angstrom": 1.927, "share_of_its_oxygens_on_Si": 0.3, "share_of_its_oxygens_on_Hf": 0.55}, "Tl": {"effective_coordination_number": 4.15, "oxygen_bond_angstrom": 2.658, "share_of_its_oxygens_on_Si": 0.61, "share_of_its_oxygens_on_Hf": 0.33}}, "Si_O_Si_bridges": 43, "oxygens_on_one_Si": 10, "O_O_bonds": 0}, "structure_from_the_learned_potentials": {"cell_angstrom": [10.5, 10.5, 29.0], "elements": "O O O Si O Si O Si O O O Si Si O Si O Si O O Si O O O Si Si O O O Si Si O Si O Si O Si O Si O Si O O Si O Si O O O O Si O O O O O O O O O O Si O Si O Si O O O O O Si O Hf Hf O Hf O O O O O O Hf O Hf Hf O Hf O Hf O O O O O Hf Hf Hf O O Hf O Hf O O O O Hf Hf O O O Hf O O O Hf O O Hf O O O Hf O O O O O O Hf O Hf O O O Hf O O Hf O O Hf O Tl O O Ta O O O O O Tl Tl O Ta O O Ta Ta O Tl O", "tags": "11101001101000111110100100000011100101010110010010110101001111001000111022211212212212111122111211121212112121212212112221222121211121221212122111111111111111111111", "positions_angstrom": [[2.778, 5.656, 9.729], [5.144, 1.767, 11.945], [4.633, 0.296, 9.675], [3.048, 6.274, 8.289], [3.548, 5.04, 12.009], [3.704, 4.766, 5.824], [3.866, 1.414, 7.335], [4.835, 0.365, 11.312], [2.076, 9.513, 9.817], [5.513, 8.206, 5.209], [8.562, 8.855, 11.393], [8.765, 9.824, 6.142], [5.03, 0.634, 8.151], [2.208, 0.648, 5.386], [2.365, 9.179, 11.387], [6.019, 9.786, 11.791], [5.686, 7.364, 8.829], [6.749, 7.28, 12.204], [8.342, 1.621, 9.712], [8.962, 6.721, 6.333], [4.127, 9.68, 18.003], [8.94, 5.704, 7.613], [10.147, 10.12, 5.298], [2.862, 6.408, 12.572], [7.987, 1.631, 8.129], [7.657, 6.452, 5.363], [0.04, 3.918, 8.77], [5.44, 9.821, 7.26], [5.764, 9.775, 5.653], [8.961, 4.293, 8.41], [5.903, 6.132, 9.831], [6.977, 8.586, 11.237], [1.348, 1.527, 8.665], [3.611, 1.467, 5.734], [2.461, 5.691, 5.221], [3.326, 6.117, 15.478], [8.666, 0.412, 7.332], [9.548, 1.115, 10.633], [1.766, 6.825, 7.468], [1.088, 10.427, 8.897], [6.324, 6.992, 7.407], [7.856, 4.4, 9.621], [3.514, 4.409, 10.517], [6.371, 1.542, 8.202], [6.106, 6.777, 5.801], [9.123, 0.755, 12.15], [8.414, 3.063, 7.48], [5.112, 5.533, 5.398], [3.421, 10.264, 11.935], [1.471, 6.856, 5.859], [6.506, 8.493, 9.66], [10.224, 10.389, 9.791], [4.819, 0.511, 5.058], [3.659, 6.712, 13.967], [8.879, 8.308, 6.738], [5.024, 3.89, 10.143], [3.632, 4.993, 7.445], [3.628, 3.132, 5.412], [3.032, 7.712, 11.598], [0.108, 2.323, 10.829], [7.451, 5.965, 12.945], [1.712, 5.884, 15.377], [1.202, 9.896, 5.804], [1.726, 8.403, 5.324], [6.427, 4.726, 10.378], [1.096, 9.805, 7.408], [4.09, 7.516, 8.488], [7.354, 10.024, 5.325], [6.834, 4.751, 11.959], [2.42, 3.264, 10.211], [1.006, 2.826, 9.583], [10.402, 6.494, 5.591], [3.942, 9.43, 23.508], [9.198, 9.425, 23.521], [5.088, 0.676, 23.942], [2.76, 9.58, 19.752], [9.182, 0.481, 20.093], [0.162, 2.424, 22.124], [7.364, 3.652, 16.198], [5.414, 5.928, 22.124], [5.084, 4.179, 23.938], [1.284, 4.48, 20.215], [3.938, 5.926, 23.508], [7.944, 2.425, 21.938], [5.212, 7.789, 18.083], [1.279, 0.676, 22.406], [9.168, 7.611, 19.586], [7.637, 5.594, 16.326], [7.606, 0.09, 15.709], [2.622, 6.06, 19.834], [0.165, 9.426, 22.125], [7.94, 5.928, 21.937], [7.197, 1.65, 18.146], [7.492, 7.796, 16.337], [9.842, 2.722, 19.238], [1.274, 7.675, 22.402], [3.665, 3.638, 17.458], [0.059, 0.708, 18.684], [6.7, 7.686, 20.275], [2.648, 0.681, 23.881], [0.225, 7.912, 18.289], [10.341, 7.671, 23.936], [0.342, 4.31, 18.487], [5.084, 7.677, 23.939], [8.653, 8.408, 13.996], [3.94, 7.652, 19.57], [7.902, 0.677, 23.899], [7.749, 5.99, 19.71], [3.939, 2.426, 23.51], [9.48, 5.556, 15.678], [2.687, 5.923, 21.919], [10.341, 8.029, 16.34], [1.276, 4.174, 22.403], [2.693, 9.437, 21.921], [10.09, 10.327, 14.583], [5.419, 9.429, 22.129], [8.018, 2.292, 19.909], [4.154, 0.556, 20.087], [2.645, 4.178, 23.877], [9.196, 2.422, 23.52], [0.159, 5.924, 22.12], [9.016, 5.258, 18.283], [7.899, 7.677, 23.894], [6.53, 4.177, 22.42], [10.341, 4.173, 23.938], [6.509, 9.419, 18.354], [2.692, 2.424, 21.92], [6.685, 0.652, 20.297], [2.645, 7.678, 23.871], [1.417, 0.582, 20.21], [8.002, 9.328, 19.754], [0.318, 3.631, 14.098], [9.194, 5.923, 23.519], [9.09, 5.834, 12.919], [7.898, 4.176, 23.894], [7.948, 9.434, 21.938], [8.123, 1.858, 16.422], [10.346, 0.674, 23.941], [1.464, 7.829, 20.224], [6.534, 0.678, 22.423], [1.294, 6.166, 18.223], [5.418, 2.427, 22.13], [6.529, 7.678, 22.42], [3.916, 4.878, 18.912], [1.451, 1.666, 15.088], [1.267, 6.198, 12.748], [6.493, 6.147, 18.077], [9.708, 9.59, 12.929], [9.235, 9.643, 17.968], [3.974, 4.659, 15.808], [10.007, 1.649, 16.893], [7.096, 4.111, 20.226], [4.052, 7.163, 16.522], [6.783, 2.315, 13.37], [5.486, 8.742, 14.444], [4.642, 1.941, 17.613], [0.169, 5.386, 14.247], [6.892, 5.843, 14.442], [1.743, 3.276, 17.505], [8.799, 9.029, 15.872], [5.337, 0.546, 18.691], [1.347, 9.584, 18.216], [10.223, 6.64, 10.699], [0.942, 9.195, 12.229]]}, "structure_after_r2SCAN": {"cell_angstrom": [10.5, 10.5, 29.0], "elements": "O O O Si O Si O Si O O O Si Si O Si O Si O O Si O O O Si Si O O O Si Si O Si O Si O Si O Si O Si O O Si O Si O O O O Si O O O O O O O O O O Si O Si O Si O O O O O Si O Hf Hf O Hf O O O O O O Hf O Hf Hf O Hf O Hf O O O O O Hf Hf Hf O O Hf O Hf O O O O Hf Hf O O O Hf O O O Hf O O Hf O O O Hf O O O O O O Hf O Hf O O O Hf O O Hf O O Hf O Tl O O Ta O O O O O Tl Tl O Ta O O Ta Ta O Tl O", "tags": "11101001101000111110100100000011100101010110010010110101001111001000111022211212212212111122111211121212112121212212112221222121211121221212122111111111111111111111", "positions_angstrom": [[2.758, 5.648, 9.717], [4.996, 1.787, 11.902], [4.583, 0.291, 9.652], [3.048, 6.274, 8.289], [3.424, 5.025, 12.029], [3.704, 4.766, 5.824], [3.866, 1.414, 7.335], [4.761, 0.362, 11.291], [2.01, 9.485, 9.828], [5.513, 8.206, 5.209], [8.512, 8.855, 11.337], [8.765, 9.824, 6.142], [5.03, 0.634, 8.151], [2.208, 0.648, 5.386], [2.264, 9.149, 11.407], [6.003, 9.859, 11.756], [5.679, 7.379, 8.817], [6.606, 7.32, 12.123], [8.329, 1.64, 9.707], [8.962, 6.721, 6.333], [3.405, 9.757, 18.002], [8.94, 5.704, 7.613], [10.147, 10.12, 5.298], [2.64, 6.352, 12.581], [7.987, 1.631, 8.129], [7.657, 6.452, 5.363], [0.04, 3.918, 8.77], [5.44, 9.821, 7.26], [5.764, 9.775, 5.653], [8.961, 4.293, 8.41], [5.913, 6.137, 9.787], [6.92, 8.631, 11.211], [1.329, 1.517, 8.67], [3.611, 1.467, 5.734], [2.461, 5.691, 5.221], [2.913, 6.251, 15.508], [8.666, 0.412, 7.332], [9.521, 1.113, 10.63], [1.766, 6.825, 7.468], [1.059, 10.42, 8.9], [6.324, 6.992, 7.407], [7.838, 4.393, 9.61], [3.472, 4.409, 10.534], [6.371, 1.542, 8.202], [6.106, 6.777, 5.801], [9.035, 0.769, 12.128], [8.414, 3.063, 7.48], [5.112, 5.533, 5.398], [3.386, 10.186, 11.914], [1.471, 6.856, 5.859], [6.459, 8.533, 9.631], [10.181, 10.394, 9.771], [4.819, 0.511, 5.058], [3.364, 6.717, 13.992], [8.879, 8.308, 6.738], [4.981, 3.913, 10.133], [3.632, 4.993, 7.445], [3.628, 3.132, 5.412], [2.835, 7.644, 11.595], [0.097, 2.304, 10.832], [7.251, 6.026, 12.916], [1.304, 6.082, 15.397], [1.202, 9.896, 5.804], [1.726, 8.403, 5.324], [6.395, 4.729, 10.344], [1.096, 9.805, 7.408], [4.09, 7.516, 8.488], [7.354, 10.024, 5.325], [6.75, 4.771, 11.926], [2.403, 3.251, 10.207], [0.991, 2.819, 9.587], [10.402, 6.494, 5.591], [3.086, 9.57, 23.437], [8.343, 9.565, 23.449], [4.233, 0.817, 23.871], [2.016, 9.723, 19.722], [8.41, 0.643, 20.045], [-0.693, 2.565, 22.053], [6.845, 3.772, 16.175], [4.559, 6.069, 22.052], [4.229, 4.32, 23.866], [0.475, 4.602, 20.124], [3.082, 6.066, 23.437], [7.089, 2.565, 21.866], [4.535, 7.894, 18.223], [0.424, 0.817, 22.335], [8.384, 7.78, 19.631], [7.216, 5.7, 16.314], [7.175, 0.209, 15.535], [1.85, 6.181, 19.791], [-0.69, 9.566, 22.054], [7.084, 6.068, 21.866], [6.497, 1.714, 18.06], [7.075, 7.879, 16.16], [9.023, 2.888, 19.063], [0.419, 7.816, 22.331], [3.038, 3.791, 17.492], [-0.674, 0.828, 18.655], [5.847, 7.808, 20.15], [1.793, 0.822, 23.81], [-0.505, 8.022, 18.353], [9.486, 7.811, 23.864], [-0.363, 4.442, 18.349], [4.229, 7.817, 23.868], [8.381, 8.499, 13.908], [3.13, 7.804, 19.614], [7.047, 0.817, 23.828], [7.004, 6.134, 19.644], [3.084, 2.566, 23.439], [9.12, 5.422, 15.727], [1.832, 6.063, 21.848], [9.819, 8.102, 16.366], [0.42, 4.315, 22.332], [1.838, 9.578, 21.849], [9.846, 10.344, 14.601], [4.564, 9.57, 22.058], [7.243, 2.432, 19.831], [3.373, 0.733, 20.007], [1.789, 4.318, 23.805], [8.341, 2.562, 23.449], [-0.696, 6.064, 22.049], [8.36, 5.524, 18.234], [7.044, 7.817, 23.822], [5.674, 4.317, 22.348], [9.486, 4.314, 23.867], [5.807, 9.545, 18.247], [1.836, 2.564, 21.848], [5.892, 0.784, 20.22], [1.79, 7.819, 23.8], [0.647, 0.738, 20.17], [7.249, 9.488, 19.697], [0.11, 3.667, 14.113], [8.338, 6.063, 23.448], [8.886, 5.919, 12.945], [7.043, 4.316, 23.822], [7.093, 9.574, 21.867], [7.53, 1.95, 16.404], [9.49, 0.814, 23.869], [0.653, 7.947, 20.177], [5.678, 0.818, 22.352], [0.592, 6.295, 18.173], [4.563, 2.567, 22.058], [5.674, 7.818, 22.349], [3.246, 5.068, 18.928], [1.111, 1.682, 15.229], [1.053, 6.094, 12.73], [5.884, 6.314, 17.95], [9.581, 9.616, 12.934], [8.555, 9.736, 17.94], [3.51, 4.789, 15.888], [9.421, 1.711, 16.812], [6.339, 4.254, 20.114], [3.546, 7.335, 16.535], [6.625, 2.383, 13.311], [5.141, 8.786, 14.439], [3.948, 2.054, 17.535], [-0.147, 5.399, 14.291], [6.612, 5.899, 14.366], [1.125, 3.439, 17.457], [8.368, 9.138, 15.782], [4.588, 0.654, 18.626], [0.625, 9.705, 18.207], [10.104, 6.655, 10.695], [0.853, 9.237, 12.259]]}, "run_times": ["melt and quench of 2 cells with the learned potential PET-MAD, 64 runs (164 atoms): 2,117 to 5,622 s each on 4 vCPUs (AMD EPYC, Intel Xeon).", "r²SCAN relaxation, 128 runs (164 atoms): 115 to 777 s each on 16 vCPUs (AMD EPYC, Intel Xeon).", "HSE06 single point, 4 runs (164 atoms): 643 to 810 s each on 16 vCPUs (AMD EPYC)."]}